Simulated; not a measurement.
{"formula": "AgBi3O6", "space_group": "P2/m", "property": "refractive index and optical absorption", "method": {"name": "r²SCAN by independent particles, moved to HSE06's gap, without excitons, local fields, phonons or spin–orbit coupling", "program": "dft", "known_error": "In our tests on 54 crystals with direct gaps over 1.2 eV, it missed the refractive index measured below the gap by 3% on average, while Abbe numbers were about a quarter too high, and absorption near the edge was often only half the measured."}, "notes": ["If p, d or f levels of Bi form a band edge, spin–orbit coupling mixes them, which can brighten a weak or forbidden transition, though not one that parity forbids.", "The onsets share the error of HSE06's gap. In our tests on 80 compounds of Cu or Ag, HSE06 missed the measured gap by 0.35 eV on average, and was usually too narrow.", "Coordinates of k are in the reciprocal axes of the conventional cell.", "The remaining notes are on the crystal's structure and ground state.", "r²SCAN puts Cu's and Ag's filled d levels too high, so such a compound's gap is typically 0.8 to 1.5 eV too narrow, and can close."], "values": {"refractive_index_at_long_wavelengths": 2.64, "electronic_permittivity": 6.97, "refractive_index_at_589_nm": 2.62, "refractive_index_at_589_nm_by_polarisation": {"along a": 2.27, "perpendicular to the ab plane": 2.69, "along b": 2.93}, "birefringence_at_long_wavelengths": 0.331, "birefringence_at_589_nm": 0.66, "abbe_number": null, "onset_of_direct_absorption_at_1_per_μm_eV": 1.66, "onset_above_band_gap_eV": 0.15, "onset_of_direct_absorption_at_10_per_μm_eV": 1.77, "direct_absorption_at_589_nm_per_μm": 11, "efficiency_of_an_ideal_solar_cell_0.5_μm_thick_by_direct_absorption_percent": 26.4}, "structure": {"cell": {"a": 3.955, "b": 5.677, "c": 6.953, "beta": 101.26}, "sites": [["Ag", "1a", 0, 0, 0], ["Bi", "1c", 0, 0, 0.5], ["Bi", "2n", 0.3827, 0.5, 0.2371], ["O", "2l", 0.5, 0.2672, 0.5], ["O", "4o", 0.0799, 0.243, 0.8051]], "relaxed_in": "r²SCAN", "starting_structure": "a calculated one, made by putting other elements into a structure from the Materials Project or the Crystallography Open Database and relaxing it with the learned potential PET-OMat"}, "ground_state": {"method": "r²SCAN", "program": "dft", "energy_above_hull_meV_per_atom": 49, "magnetic_order": "none"}, "notes_on_the_results": {"notes": ["Every transition is moved up by 0.76 eV, which makes the least direct gap 1.65 eV, as in HSE06. The band gap in HSE06 is 1.51 eV, and without phonons nothing is absorbed between the two.", "The transition across r²SCAN's least direct gap, at the zone-boundary point k = (0.5, 0.5, 0), is forbidden or nearly so: its Kane energy 2|p|²/m is under 0.01 eV. The first transition at that point whose mean Kane energy is 1 eV or more lies 2.40 eV higher.", "The polarisations' onsets lie close together: their spread, from where one reaches 1 per μm to where all do, is 0.04 eV.", "Up to 9 eV, the mean ε₂, smoothed, has peaks of 3.5 at 1.9 eV, 5.7 at 4.3 eV, 7.2 at 5.3 eV and 8.3 at 7.8 eV.", "Light of 589 nm lies above the direct gap, so the index there is the real part of a complex one, which we haven't tested and which can change fast with the wavelength. The mean index doesn't rise from 656 nm to 486, where it is 2.84 and 2.47, so it has no Abbe number.", "Sunlight (AM1.5G) offers 28.8 mA/cm² above the band gap of 1.51 eV, of which a film 500 nm thick on a mirror, with no reflection at its front, absorbs 23.8 by direct transitions. With only the radiative loss of a perfect absorber with that gap, a film's efficiency would be 26.4%.", "The remaining notes are on the crystal's structure and ground state.", "The crystal's relaxation began in space group P-1 with 10 atoms in the primitive cell, and ended within 0.03 Å of the higher symmetry of space group P2/m.", "Another structure of this formula, one from Alexandria in space group P2_1/c, lies 11 meV per atom below the crystal."]}, "run_times": {"this_property": ["HSE06 single point with band energies (10 atoms, 112 k-points, bands at 7 k-points): 28 s on 16 vCPUs (AMD EPYC).", "r²SCAN single point with independent-particle optics, 2 runs (10 atoms, 216 k-points): 17 s (1 k-point for the optics, 14 empty bands) and 4.0 min (33 empty bands) on 4 vCPUs (AMD EPYC).", "Together these used 25 vCPU-minutes."]}}